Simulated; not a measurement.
{"formula": "CaIrO3", "space_group": "Cmcm", "property": "relaxed structure and ground state", "method": {"name": "r²SCANh", "program": "dft", "in_general": "The crystal is relaxed with density functional theory in a plane-wave PAW code, using r²SCANh, a hybrid of r²SCAN with a tenth of exact exchange, with spin. DFT starts from a learned potential's guess (PET-MAD or PET-OMat) where that lies near the starting structure, and from the starting structure too where the guess goes far. A few collinear magnetic orders are tried wherever a moment survives, and the relaxation keeps the starting symmetry unless such an order lowers it. All this is at 0 K, for perfectly ordered crystals, without zero-point energy, spin–orbit coupling, a Hubbard U or long-range dispersion forces. Here r²SCAN relaxes each crystal first and searches its magnetic orders. r²SCANh then relaxes it again on a coarser k-mesh, and its energy is corrected to the usual mesh by the change that r²SCAN shows between the two. That leaves an error of about 2 meV per atom in an insulator, and up to 20 in a metal. Where both functionals give a crystal no moments and a gap of over 0.15 eV, and r²SCAN shows that the coarser mesh displaces its structure, that is corrected in the same way."}, "caution": "Some of these results are doubtful; see the notes after them.", "values": {"volume_Å3_per_atom": 11.23, "density_g_per_cm3": 8.29, "formation_energy_eV_per_atom": -1.899, "band_gap_eV": 0.94, "least_direct_gap_eV": 1.15, "magnetic_order": "antiferromagnetic", "net_spin_moment_μB_per_formula_unit": 0.0, "largest_atomic_spin_moment_μB": 0.45}, "structure": {"cell": {"a": 3.167, "b": 9.801, "c": 7.233}, "sites": [["Ca", "4c", 0, 0.2478, 0.25], ["Ir", "4a", 0, 0, 0], ["O", "4c", 0, 0.9214, 0.25], ["O", "8f", 0, 0.3748, 0.5492]], "relaxed_in": "r²SCANh", "starting_structure": "a measured one from the Crystallography Open Database", "before_relaxation": {"space_group": "Cmcm", "cell": {"a": 3.136, "b": 9.884, "c": 7.299}, "sites": [["Ca", "4c", 0, 0.2504, 0.25], ["Ir", "4a", 0, 0, 0], ["O", "4c", 0, 0.925, 0.25], ["O", "8f", 0, 0.3728, 0.5504]]}}, "measured": ["Measured at 293 K: a = 3.136 Å, b = 9.884 Å and c = 7.299 Å (Martin et al., American Mineralogist, 2007; COD 9010357). The relaxed volume is 0.8% smaller. In the measured cell, the relaxed fractional coordinates put every atom within 0.04 Å of its measured place."], "notes_on_the_results": {"notes": ["Relaxed CaIrO₃: space group Cmcm, 10 atoms in the primitive cell, 11.23 Å³ per atom, 8.29 g/cm³", "Neighbours: Ca has 8 O (2 at 2.32, 4 at 2.46 and 2 at 2.50 Å) [1 more O at 3.20 Å]. Ir has 6 O (2 at 1.97 and 4 at 2.03 Å) [IrO₆ octahedron, angles 78 to 102°]. O1 has 2 Ir at 1.97 Å (134° apart) and 2 Ca at 2.32 Å. O2 has 2 Ir at 2.03 Å (102° apart) and 3 Ca (2 at 2.46 and 1 at 2.50 Å). The shortest Ca–Ir distance is 3.03 Å, Ca–Ca 3.17 Å and Ir–Ir 3.17 Å.", "Formation energy: −1.899 eV per atom, from fcc Ca (space group Fm-3m), fcc Ir (space group Fm-3m) and O₂ molecules.", "Magnetism: undecided, since r²SCANh can't rank its best parallel and opposed orders. The results here are for the one that is antiferromagnetic, with no net moment. Spins are opposed in all of the Ir–Ir pairs at 3.17 Å and in all at 3.62 Å. The spins form alternating (112) layers, 2.3 Å apart. The moments within atomic spheres, whose radii are about 0.4 of each atom's shortest bond and so grow with it, are Ir ±0.45 μB. r²SCAN's lowest order has no gap, so the orders were also searched in r²SCAN with a U, and its best with opposed spins was then relaxed in r²SCANh, as were parallel spins. In r²SCANh it lies 29 meV per Ir below them, give or take 100 on these k-meshes, which is too little to rank them. The order that can't be ranked against this one has a net moment. Only one of the two has a gap, so they may differ in the state of their orbitals and not just in the coupling of their spins. So that difference isn't given as the energy between orders. In r²SCAN itself, the best order with opposed spins lies 2.2 meV per Ir below parallel spins.", "r²SCANh began from r²SCAN's result, and ran on a coarser k-mesh. r²SCAN makes this crystal a metal, unlike r²SCANh, so it can't correct the energy for that mesh, which may leave it off by a few meV per atom.", "r²SCAN had relaxed the crystal to 11.30 Å³ per atom.", "The first relaxation, in r²SCAN, ended with no gap, so r²SCANh was also started from the starting structure. That start ended within 4 meV per atom of the first, which is too near to rank them on these k-meshes. The first one's result is given.", "Band gap (r²SCANh): 0.94 eV, indirect. The least direct gap is 1.15 eV. That is in the zone of the magnetic cell, which is twice as large as the crystal's primitive cell and folds its bands. On this structure r²SCAN has no gap."]}, "run_times": {"this_calculation": ["r²SCAN single point, 32 runs: from 5 s (10 atoms, 162 k-points, light settings) to 6.2 min (20 atoms, 432 k-points, spin-polarised) on 4 vCPUs, summing to 19 min.", "r²SCAN single point, 17 runs (spin-polarised): from 8 s (10 atoms, 800 k-points) to 98 s (20 atoms, 400 k-points) on 16 vCPUs, summing to 8.3 min.", "r²SCAN relaxation, 4 runs (spin-polarised): from 28 s (10 atoms, 400 k-points, 6 steps) to 83 s (20 atoms, 192 k-points, 5 steps) on 4 vCPUs, summing to 3.3 min.", "r²SCAN relaxation (20 atoms, 180 k-points, spin-polarised, 11 steps): 40 s on 16 vCPUs (AMD EPYC).", "r²SCAN relaxation (20 atoms, 432 k-points, spin-polarised, 4 steps): 4 s on one H100 GPU.", "r²SCAN+U single point, 34 runs: from 6 s (10 atoms, 162 k-points, light settings) to 32 s (20 atoms, 80 k-points, spin-polarised, light settings) on 4 vCPUs, summing to 6.2 min.", "r²SCAN+U single point, 10 runs (spin-polarised): from 6 s (20 atoms, 72 k-points, light settings) to 20 s (20 atoms, 96 k-points, light settings) on 16 vCPUs (AMD EPYC), summing to 1.9 min.", "r²SCAN+U search for the lowest filling of the orbitals, 4 runs (spin-polarised, light settings): from 9 s (20 atoms, 12 k-points) to 55 s (10 atoms, 24 k-points) on 4 vCPUs (AMD EPYC), summing to 2.0 min.", "r²SCAN+U single point (20 atoms, 80 k-points, spin-polarised, light settings): 14 s on 4 vCPUs (AMD EPYC).", "r²SCANh single point, 6 runs (20 atoms, 96 k-points, spin-polarised): 4.3 to 19 min each on 32 vCPUs, summing to 59 min.", "r²SCANh single point, 5 runs (spin-polarised): from 2.5 min (10 atoms, 192 k-points) to 5.7 min (20 atoms, 72 k-points) on 16 vCPUs, summing to 19 min.", "PBEsol+U single point, 5 runs (20 atoms, 15 k-points, spin-polarised): 7 to 39 s each on 4 vCPUs (AMD EPYC), summing to 82 s.", "PBEsol+U search for the lowest filling of the orbitals, 7 runs (spin-polarised, light settings): from 15 s (10 atoms, 24 k-points) to 3.1 min (20 atoms, 15 k-points) on 4 vCPUs, summing to 8.3 min.", "PBEsol+U single point, 21 runs (spin-polarised): from 3 s (10 atoms, 24 k-points) to 30 s (20 atoms, 15 k-points) on 4 vCPUs, summing to 3.4 min.", "r²SCANh single point, 2 runs (20 atoms, 96 k-points, spin-polarised): 48 s to 2.1 min each on 32 vCPUs (AMD EPYC).", "r²SCANh single point (20 atoms, 72 k-points, spin-polarised): 44 s on 16 vCPUs (AMD EPYC).", "r²SCANh relaxation, 2 runs (20 atoms, 96 k-points, spin-polarised, 5 steps): 1.9 to 2.2 min each on 32 vCPUs (AMD EPYC).", "r²SCANh relaxation, 2 runs (20 atoms, 96 k-points, spin-polarised): 24 min (6 steps) and 52 min (7 steps) on 32 vCPUs (Intel Xeon).", "r²SCANh relaxation, 2 runs (10 atoms, 192 k-points, spin-polarised): 13 min (5 steps) and 16 min (6 steps) on 16 vCPUs (AMD EPYC).", "r²SCAN single point with band energies (20 atoms, 400 k-points, bands at 309 k-points, spin-polarised): 92 s on 16 vCPUs (AMD EPYC).", "r²SCANh single point with band energies (20 atoms, 72 k-points, bands at 7 k-points, spin-polarised): 3.0 min on 16 vCPUs (Intel Xeon).", "r²SCANh single point with band energies (20 atoms, 72 k-points, bands at 7 k-points, spin-polarised): 15 min on 16 vCPUs (AMD EPYC).", "Together these used 100 vCPU-hours and 4 s of an H100."]}}